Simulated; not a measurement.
{"formula": "Ag2Al2Se3S", "space_group": "C2", "property": "point defect", "of": {"defect": "Si on Al's site"}, "method": {"name": "DD-RSH-CAM supercell at one k-point, with the atoms held where r²SCAN left them after a search in PBEsol, and corrected for its size", "program": "VASP 6.6.1, with our DFT code for the band gap and the permittivities, and pydefect 0.10.1 for the correction", "known_error": "Seventeen donors' levels were 0.19 eV from measured ones on average, but the six deeper than 0.1 eV were 0.4 off and the worst 1.7."}, "notes": ["Charges from +1 to −1 were calculated, in a supercell of 48 atoms whose images lie 10.9 Å apart. There, at one mean-value k-point, away from Γ, VASP relaxed twelve defect structures with PBEsol, and then, with r²SCAN, the best at each charge that the defect held. A relaxation stops, often at its first step in the second functional, once it is predicted to gain under 4 meV more in the first or 8 meV in the second, and that gain is counted. One that runs out of steps may have up to 50 meV left. The size correction (after Kumagai and Oba) uses a static permittivity of 8.0 to 8.5 by axis.", "VASP then ran DD-RSH-CAM on four of the defect's structures and on the perfect cell, with the atoms held. Those are the states that were stable in r²SCAN or might become so, and the hybrid hasn't tested any other charge. The valence-band top is the perfect cell's highest level, moved by r²SCAN's step from its k-point to the true top, and the gap of 3.1 eV is DD-RSH-CAM's by our DFT code. DD-RSH-CAM's share of exact exchange falls from 100% at short range to 17% at long range, which is the inverse of the crystal's electronic permittivity, and is half way between at 0.4 Å.", "Only the nearest neighbours are listed, so longer bonds may be left out.", "The remaining notes are on the crystal's structure and ground state.", "r²SCAN puts Cu's and Ag's filled d levels too high, so such a compound's gap is typically 0.6 to 1.1 eV too narrow, and can close."], "caution": "Some of these results are doubtful; see the notes after them.", "values": {"host_band_gap_eV": 3.13, "stable_charges": [1, -1], "transition_levels": [{"charges": "+1/-1", "above_valence_band_eV": 2.78, "below_conduction_band_eV": 0.34}]}, "structure": {"cell": {"a": 12.223, "b": 5.982, "c": 5.883, "beta": 118.28}, "sites": [["Ag", "4c", 0.1158, 0, 0.8415], ["Al", "4c", 0.1233, 0.489, 0.3775], ["Se", "2a", 0, 0.7069, 0], ["Se", "4c", 0.2539, 0.7348, 0.7204], ["S", "2b", 0, 0.296, 0.5]], "relaxed_in": "r²SCAN", "starting_structure": "a calculated one from the Open Quantum Materials Database"}, "ground_state": {"method": "r²SCAN", "program": "our DFT code", "energy_above_hull_meV_per_atom": 3, "magnetic_order": "none"}, "notes_on_the_results": {"notes": ["As the Fermi level rises through the gap, the defect's charge goes from +1 to −1. (+1/−1) lies 2.78 eV above the valence-band top and 0.34 eV below the conduction-band bottom. It takes more than one electron at once (negative U), and there the charge 0 lies 0.19 eV higher.", "Counting from the valence-band top, the study from r²SCAN's energies, in HSE06's gap of 2.5 eV, has (+1/0) at 2.18 eV; (0/−1) at 2.32 eV. That puts (+1/0) 0.32 eV and (0/−1) 0.18 eV below HSE06's conduction-band bottom. That study's energy at a charge of 0 isn't plain r²SCAN's, whose self-interaction tends to spread a carrier. The trapped electron's energy is taken from its orbital, as calculated in the same structure without that carrier. Not all of that study's levels are settled.", "At a charge of +1, it has 1 S at 2.17 Å and 3 Se at 2.31 Å, where Al had 1 S at 2.27 Å and 3 Se at 2.39 Å. At a charge of −1, it has 1 S at 2.31 Å, 2 Se at 2.47 Å and 1 Ag at 2.80 Å, where Al had 1 S at 2.27 Å and 3 Se at 2.39 Å (of which 1 Se is now 3.82 Å away), and lies 1.6 Å off the site.", "With self-interaction taken out, the study in r²SCAN traps an electron 0.32 eV from the conduction-band bottom, at a charge of 0. Methods can differ by half an eV or more on such a carrier, even on one structure."]}, "run_times": {"this_property": ["Our DFT code, r²SCAN DFPT permittivity and Born charges with their ground state (8 atoms, 75 k-points, further k-points of its own for the field's response): 77 s on 4 vCPUs (Intel Xeon 6975P-C).", "Our DFT code, RPA@r²SCAN dielectric matrix at one q-point with its ground state (8 atoms, 4 k-points, 790 empty bands, 150 eV screening cutoff): 17 s on 16 vCPUs (AMD EPYC).", "Our DFT code, DD-RSH-CAM single point (8 atoms, 60 k-points): 64 s on 16 vCPUs (AMD EPYC).", "Our DFT code, DD-RSH-CAM's screened stand-in single point with band energies (8 atoms, 60 k-points, bands at 3 k-points): 92 s on 16 vCPUs (AMD EPYC).", "Our DFT code, r²SCAN single point (8 atoms, 60 k-points): 11 s on 4 vCPUs (AMD EPYC).", "Our DFT code, HSE06 single point with band energies (8 atoms, 60 k-points, bands at 3 k-points): 76 s on 16 vCPUs (AMD EPYC).", "Our DFT code, r²SCAN single point with band energies (8 atoms, 5×5×5 k-mesh, bands at 4 k-points): 15 s on 4 vCPUs (AMD EPYC).", "Our DFT code, r²SCAN DFPT Γ-point phonons, permittivity and Born charges with their ground state (8 atoms, 75 k-points, further k-points of its own for the field's response): 47 s on 16 vCPUs (AMD EPYC).", "pydefect, finite-size charge corrections, 19 runs: 2 to 4 s each on 4 vCPUs (AMD EPYC), summing to 52 s.", "Its runs, timed or not, include those on the perfect crystal, and the semilocal search for the defect's structures."]}}